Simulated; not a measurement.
{"formula": "Y2MnCo", "space_group": "Amm2", "property": "magnetic ground state among collinear orders", "method": {"name": "r²SCAN", "program": "dft", "known_error": "On metals of V to Ni other than oxides and halides in our tests, it told rightly whether a magnet has a net moment or is an antiferromagnet in 82 of 96, made strong magnets' net moments 14% too large on average, and gave moments to 13 of 22 that have no magnetic order. Its competing phases and elements may have used any of our builds. Put on one zero, their energies agreed within 0.13 meV per atom in nine of ten, but about one magnetic run in fifty ended in another state."}, "notes": ["The moments are spins alone, and a site's is that within a sphere whose radius is about 0.4 of its atom's shortest bond.", "A label such as Y1 counts that element's sites, in the structure's order.", "r²SCAN puts the magnetic metals Cr, Fe and Co too low in energy beside many of their compounds, so one that has been made can seem unstable, most of all where that element is among its competing phases.", "Plain r²SCAN's moments in the antiferromagnetic metals that we tested were about right where the measured ones are large, but 1 to 2 μB too high where those are about 2 μB or less. Plain r²SCAN also gives moments, small or large, to many metals that have no magnetic order."], "caution": "Some of these results are doubtful; see the notes after them.", "values": {"magnetic_order": "antiferromagnetic", "kind_of_order_is_decided_in_this_method": true, "net_moment_μB_per_formula_unit": 0.0, "site_moments_μB": {"Y1": [0.25, -0.25], "Y2": [0.16, -0.16], "Mn": [3.41, -3.41], "Co": [1.33, -1.33]}, "list_of_orders": [{"order": "the ground state's order (spins opposed in none of the Co–Mn pairs at 2.38 Å, none of the Mn–Mn pairs at 3.73 Å, none at 4.25 Å and all of the Co–Mn pairs at 4.95 Å)", "energy_meV_per_magnetic_atom": -14.0}, {"order": "parallel spins", "energy_meV_per_magnetic_atom": 0}, {"order": "spins opposed in none of the Co–Mn pairs at 2.38 Å, none of the Mn–Mn pairs at 3.73 Å, all at 4.25 Å and half of the Co–Mn pairs at 4.95 Å", "energy_meV_per_magnetic_atom": 27}]}, "structure": {"cell": {"a": 3.726, "b": 4.248, "c": 11.171}, "sites": [["Y", "2a", 0, 0, 0], ["Y", "2b", 0.5, 0, 0.2873], ["Mn", "2a", 0, 0, 0.6933], ["Co", "2b", 0.5, 0, 0.5566]], "relaxed_in": "r²SCAN", "starting_structure": "a calculated one from the Alexandria database"}, "ground_state": {"method": "r²SCAN", "program": "dft", "energy_above_hull_meV_per_atom": 113}, "notes_on_the_results": {"notes": ["By their coarse meshes of k-points, the list's energies can be several meV off.", "Spins are parallel out to 4.88 Å, and opposed in all of the Co–Mn pairs at 4.94 Å and in none of the Co–Co pairs at 5.65 Å. The spins form alternating (010) layers, 2.1 Å apart.", "This is the lowest state found from nine collinear starts. The list's distances and energies, per Mn or Co atom, are from rougher runs with fewer k-points, on the structure relaxed from parallel spins. With the two compared states relaxed and with the full k-points, this state lies 18.0 meV per Mn or Co atom below parallel spins. The list leaves out further states, from +85 up."]}}